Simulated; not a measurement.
{"formula": "NiIn2", "space_group": "Fddd", "property": "optical response and colour of a metal", "method": {"name": "r²SCAN", "program": "dft", "known_error": "In our tests on 21 metals, its reflectance near 633 nm missed the measured one by 4 percentage points in the median, but by 19 to 28 in copper, TiN and AuAl₂, and in an earlier test by 38 in VN."}, "notes": ["The spectrum is that of independent particles, without local fields or spin–orbit coupling. The free electrons' damping isn't calculated, but taken as 0.1 eV. The transitions between bands are smeared by 0.1 eV, and their lifetimes, which would smooth peaks and dips, are left out.", "A reflectance is a flat surface's at normal incidence, and the colour is that of its mirror reflection in daylight. They and ε are means over polarisations. The film is free-standing and has that mean ε, and the sunlight is AM1.5G. The sphere is far smaller than the wavelength, and a value for a range is a mean over photon energy. The dip is the lowest clear local minimum from 390 to 750 nm, and its place is only rough.", "The lowest plasmon is taken as the first energy at which ε₁ rises through zero with an ε₂ under 2, or under 5 if that zero is sharp. The strongest peak of energy loss can lie far higher. Over 8 eV ε₁ often grazes zero, so the plasmon can be many eV wide, and another zero could have counted. Its energy hasn't been tested against measurement."], "values": {"unscreened_plasma_energy_of_free_electrons_eV": 5.08, "least_unscreened_plasma_energy_over_polarisations_eV": 4.61, "polarisation_of_plasmon_and_onset": "along a", "lowest_plasmon_eV": 12.46, "interband_onset_eV": null, "reflectance_percent": {"450 nm": 60, "550 nm": 54, "633 nm": 50, "650 nm": 49}, "permittivity_at_633_nm": {"ε1": 3.1, "ε2": 17}, "dip_in_reflectance": {"wavelength_nm": 660, "reflectance_percent": 49}, "interband_ε2": {"0.5 eV": 102, "0.75 eV": 69, "1 eV": 40, "1.25 eV": 29, "1.5 eV": 16, "2 eV": 18, "3 eV": 26, "5 eV": 6.2}, "colour_CIELAB": {"L*": 78, "a*": 0, "b*": -6, "C*": 6}, "sunlight_absorbed_by_an_opaque_piece_percent": 35, "daylight_through_a_10_nm_film_percent": 21, "width_of_hyperbolic_range_eV": 0.0, "absorption_of_a_small_sphere_in_water_um2_per_um3": {"400 to 700 nm": 10, "700 to 1350 nm": 5.7}, "mean_interband_ε2_from_800_to_2500_nm": 47}, "structure": {"origin_choice": 2, "cell": {"a": 5.269, "b": 9.499, "c": 17.516}, "sites": [["Ni", "16g", 0.125, 0.125, 0.253], ["In", "16f", 0.125, 0.2844, 0.125], ["In", "16g", 0.125, 0.125, 0.5386]], "relaxed_in": "r²SCAN", "starting_structure": "a calculated one from the Alexandria database"}, "ground_state": {"method": "r²SCAN", "program": "dft", "energy_above_hull_meV_per_atom": 35, "magnetic_order": "none"}, "notes_on_the_results": {"notes": ["The free electrons' plasma energy is 5.08 eV (5.7 along a, 4.9 along b and 4.6 along c). The plasmon is given for light polarised along a, where the crystal conducts best. That polarisation's ε₁ first rises through zero at 1.85 eV, but with an ε₂ of 12 that is too damped to count as a plasmon. The lowest zero that is sharp, or has little loss, is the plasmon at 12.46 eV.", "Up to 8 eV, the mean ε₂ of the transitions between bands has a local peak of 29 at 2.8 eV. For light polarised along a, the ε₂ of the transitions between bands is already over 1 at 0.3 eV, the lowest energy that is looked at, so no onset is given. A clear window, in which it stays under 1 just above the plasmon, is looked for only where the plasmon lies under 5 eV.", "At 633 nm, by axis, ε is 3.9 + 14i along a, 11 + 17i along b and −5.9 + 22i along c. Depending on the polarisation, it reflects 43% along a, 45% along b and 61% along c, a contrast of 17 points by the unrounded values.", "Between 0.5 and 5 eV, a small sphere of it in water absorbs with its most prominent peak at 1.64 eV, where its cross-section for each volume is 12 μm² per μm³ and ε is −0.28 + 8.7i for the polarisation that absorbs most. By 5 eV that cross-section has risen further, to 68. The sphere's plasmon needs ε₁ near −3.5 and a small ε₂.", "From 1.65 eV to 2.59 eV, ε₁ is negative for one polarisation and positive for another, and that is the widest of several such stretches. But to count as hyperbolic it has to be larger in size than ε₂ in both, and no such range is 0.05 eV wide. Within that stretch it comes nearest at 1.73 eV, where ε is −5.2 + 12i along a, 4.6 + 9.7i along b and −9.1 + 22i along c.", "The remaining notes are on the crystal's structure and ground state.", "Another structure of this formula, one built by analogy with a form of PtIn₂, in space group Fm-3m, lies 24 meV per atom below the crystal."]}, "run_times": {"this_property": ["r²SCAN single point with independent-particle optics (12 atoms, 320 k-points, 160-point k-mesh for the optics, 175 bands, k·p interpolation between the k-points): 97 s on 4 vCPUs (AMD EPYC)."]}}